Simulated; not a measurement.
{"formula": "CsNpNbO6", "space_group": "Imma", "property": "relaxed structure and formation energy", "method": {"name": "r²SCAN+U (U = 1 eV on Np)", "program": "dft", "known_error": "On 18 oxides and halides of Np and Pu in our tests, each left out of the fit of its elements' energies, it missed measured formation enthalpies by 0.04 eV per atom on average, but, partly against estimated enthalpies, it put some halides 0.05 to 0.27 too low."}, "notes": ["A learned potential took the relaxation's first steps, and DFT finished it. No distortion of lower symmetry was looked for, except any that an order of spins or orbitals brings, so the crystal may be unstable against one.", "The values with spin–orbit coupling rest on a further run, with no atom moved and the spins started along c. All the others leave it out.", "The hull is built from a list of measured and predicted phases of these elements, in the same method. Most of those were relaxed by a learned potential and then loosely by DFT, which in a few left the potential's cell as it was.", "The energies of the metals with a U, and of O₂, F₂ and Cl₂, each have a shift that is fitted to measured formation enthalpies.", "A label such as O1 counts that element's sites, in the structure's order.", "The formation energy is relative to bcc Cs, Np's fitted energy, bcc Nb and O₂'s fitted energy.", "Our list of phases has no other structure of this formula, so none was compared.", "The moments on neptunium are the spins alone, without the orbital moment, which opposes the spin and is usually as large or larger. The real moments on neptunium, and their order, may be quite different, or they may vanish.", "Neptunium has no stable isotope, so this crystal is radioactive.", "Its gap is called direct or indirect in the zone of the magnetic cell, which is twice as large as the crystal's primitive cell and folds its bands.", "The formation energy isn't corrected for spin–orbit coupling.", "In our tests on NpO₂ and PuO₂, the gap in r²SCAN+U was 0.9 to 1.4 eV too narrow (against the measured gaps in McCleskey et al., J. Appl. Phys. 113, 013515, 2013).", "With spin–orbit coupling a gap in r²SCAN+U is usually too narrow, so it needn't be nearer the real one than the gap without.", "r²SCAN+U can choose the wrong magnetic order, or give one to a crystal that really has none."], "caution": "Some of these results are doubtful; see the notes after them.", "structure": {"cell": {"a": 7.436, "b": 7.787, "c": 10.713}, "sites": [["Cs", "4e", 0, 0.25, 0.6164], ["Np", "4a", 0, 0, 0], ["Nb", "4c", 0.25, 0.25, 0.25], ["O", "4e", 0, 0.25, 0.3056], ["O", "4e", 0, 0.25, 0.9262], ["O", "16j", 0.194, 0.0671, 0.1253]], "relaxed_in": "r²SCAN+U (U = 1 eV on Np)", "before_relaxation": {"source": "a calculated one from the Alexandria database", "space_group": "Imma", "cell": {"a": 7.541, "b": 7.859, "c": 10.857}, "sites": [["Cs", "4e", 0, 0.25, 0.6194], ["Np", "4a", 0, 0, 0], ["Nb", "4c", 0.25, 0.25, 0.25], ["O", "4e", 0, 0.25, 0.3069], ["O", "4e", 0, 0.25, 0.9284], ["O", "16j", 0.1917, 0.066, 0.1256]]}}, "values": {"formation_energy_eV_per_atom": -2.879, "energy_above_hull_meV_per_atom": 0, "band_gap_eV": 2.26, "gap_is_direct": true, "least_direct_gap_eV": 2.26, "density_g_per_cm3": 5.98, "volume_Å3_per_atom": 17.23, "magnetic_order": "antiferromagnetic", "kind_of_order_is_decided_in_this_method": true, "net_moment_μB_per_formula_unit": 0.0, "band_gap_with_spin_orbit_eV": 1.94, "dimensions_of_bonding": 3, "is_polar": false, "nearest_neighbours_Å": {"Nb–O": 1.95, "Np–O": 2.04, "Cs–O": 3.32}, "neighbours": {"Cs": "12 O at 3.32 to 3.75 Å [6 more O at 3.98 Å]", "Np": "6 O (4 at 2.04 and 2 at 2.10 Å) [NpO₆ octahedron]", "Nb": "6 O (2 at 1.95 and 4 at 2.00 Å) [NbO₆ octahedron]", "O1": "2 Nb at 1.95 Å (144° apart) and 1 Cs at 3.33 Å", "O2": "2 Np at 2.10 Å (136° apart) and 3 Cs (1 at 3.32 and 2 at 3.75 Å)", "O3": "1 Nb at 2.00 Å, 1 Np at 2.04 Å and 2 Cs at 3.36 and 3.73 Å"}, "shortest_distances_of_other_pairs_Å": {"Nb–Nb": 3.72, "Np–Nb": 3.8, "Np–Np": 3.89}, "lowest_mixture_of_other_formulas": [{"formula": "Cs2Nb4O11", "space_group": "Pnna", "share_of_atoms": 0.472, "formation_energy_eV_per_atom": -2.942, "structure_is_from": "the Materials Project"}, {"formula": "Cs2Np2O7", "space_group": "C2/m", "share_of_atoms": 0.306, "formation_energy_eV_per_atom": -2.774, "structure_is_by_analogy": true}, {"formula": "NpO3", "space_group": "I4/mcm", "share_of_atoms": 0.222, "formation_energy_eV_per_atom": -2.846, "structure_is_by_analogy": true}], "energy_above_that_mixture_meV_per_atom": -10}, "notes_on_the_results": {"notes": ["Through its 6 O, Np shares corners with 2 Np (Np–O–Np 136°) and 4 Nb. Through its 6 O, Nb shares corners with 4 Np and 2 Nb (Nb–O–Nb 144°). That count leaves out Cs.", "Occupations of the f shells' natural orbitals, out of 1 for each spin, with U = 1 eV on Np: Np, majority 1.00, 0.38, 0.36, 0.32, 0.14 × 2, 0.13 and minority 0.28, 0.26, 0.22, 0.13 × 2, 0.12, 0.00. These 5f orbitals are found without spin–orbit coupling, which would mix them, so the real states are combinations of them.", "The electrons with a U may settle in several states, and this is the lowest that a search found in this cell.", "Its band edges weren't searched for again with spin–orbit coupling, so its gap with that may be too wide."]}, "run_times": {"relaxation_and_ground_state": ["The learned potential PET-OMat, first guess at the structure, which DFT may not use (18 atoms): 7 s on 4 vCPUs (AMD EPYC).", "r²SCAN+U single point, 10 runs: from 10 s (18 atoms, 3×3×3 k-mesh, light settings) to 61 s (18 atoms, 48 k-points, spin-polarised, light settings) on 4 vCPUs, summing to 5.8 min.", "r²SCAN+U single point, 10 runs (spin-polarised): from 25 s to 80 s (both of those: 36 atoms, 24 k-points, light settings) on 16 vCPUs (Intel Xeon), summing to 7.1 min.", "r²SCAN+U search for the lowest filling of the orbitals, 2 runs (spin-polarised, light settings): 15 s (36 atoms, 4 k-points) and 70 s (18 atoms, 2×2×2 k-mesh) on 4 vCPUs (AMD EPYC).", "r²SCAN+U relaxation (18 atoms, 3×3×3 k-mesh, spin-polarised, 6 steps): 54 s on 16 vCPUs (Intel Xeon).", "r²SCAN+U single point with band energies, 4 runs (36 atoms, spin-polarised): from 44 s (18 k-points, bands at 12 k-points) to 2.5 min (64 k-points, bands at 35 k-points) on 16 vCPUs (Intel Xeon), summing to 6.6 min.", "r²SCAN+U+SOC single point with band energies (36 atoms, 18 k-points, bands at 12 k-points): 12 min on 16 vCPUs (Intel Xeon).", "Together these used 7.5 vCPU-hours."]}}